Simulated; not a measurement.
{"formula": "LaNi4B", "space_group": "P6/mmm", "property": "surface energy and work function", "of": {"face": "(0 0 0 1)", "terminations": ["LaNi2, with 3 Ni at 2.04 Å beneath it as cut", "3 Ni, with LaB2 at 1.42 Å beneath it as cut"]}, "method": {"name": "r²SCAN on a slab", "program": "dft", "known_error": "In our r²SCAN tests, work functions were 0.2 eV too low on average and up to 0.7 (37 faces of 16 crystals), and five elements' mean surface energies within 21% of measurement; compounds' are untested."}, "notes": ["The slab has no spin, so any moment that Ni would take up at the face is left out.", "The surface stress is rough: in our test on one face of a metal, it went from 0.8 to 1.9 N/m with the mesh and the thickness.", "The cut breaks 26.9 La–Ni (3.26 Å), 26.9 Ni–Ni (2.51 Å) and 4.5 La–La (3.47 Å) bonds per nm², for the two new faces together.", "The slab's two sides differ, so its energy and stress are their means, and any pair of numbers is in the order of the terminations.", "The slab is bare and stoichiometric. A learned potential (PET-OMat) chose its cut and starting positions, from which r²SCAN relaxed it, with its middle held. A reconstruction may have been missed, and no other thickness was tried."], "values": {"mean_surface_energy_J_per_m2": 1.67, "work_function_eV": [3.41, 4.88], "mean_tensile_surface_stress_averaged_over_directions_N_per_m": 1.2, "outer_atoms_move_out_from_slab_middle_A": [{"La": 0.24, "Ni": -0.11}, {"Ni": -0.1}]}, "structure": {"cell": {"a": 5.074, "c": 6.931}, "sites": [["La", "1a", 0, 0, 0], ["La", "1b", 0, 0, 0.5], ["Ni", "2c", "1/3", "2/3", 0], ["Ni", "6i", 0.5, 0, 0.2946], ["B", "2d", "1/3", "2/3", 0.5]], "relaxed_in": "r²SCAN", "starting_structure": "a calculated one from the Materials Project", "slab": {"atoms": 24, "thickness_A": 13.9, "surface_cell": {"a": 5.07, "b": 5.07, "gamma": 120.0}}}, "ground_state": {"method": "r²SCAN", "program": "dft", "energy_above_hull_meV_per_atom": 0, "magnetic_order": "none"}, "run_times": {"this_property": ["The learned potential PET-OMat, first guess at the structure, which DFT may not use (12 atoms): 9 s on 4 vCPUs (AMD EPYC).", "The learned potential PET-OMat, screening and relaxations of candidate slabs, 3 runs (at most 112 atoms): from 73 s (1 face) to 2.2 min (12 faces) on 16 vCPUs, summing to 4.9 min.", "r²SCAN relaxation in a fixed cell, 4 runs (cell with vacuum): from 26 s (24 atoms, 64 k-points, 4 steps) to 5.1 min (72 atoms, 20 k-points, 5 steps) on 16 vCPUs (Intel Xeon), summing to 10 min.", "r²SCAN single point, 6 runs: from 33 s (24 atoms, 121 k-points, cell with vacuum) to 6.2 min (72 atoms, 42 k-points, cell with vacuum) on 16 vCPUs (Intel Xeon), summing to 16 min.", "r²SCAN single point, 2 runs (12 atoms): 36 s (1,210 k-points) and 3.4 min (1,320 k-points) on 4 vCPUs (Intel Xeon).", "Together these used 8.6 vCPU-hours.", "These runs were for 4 cuts of its faces together."]}}